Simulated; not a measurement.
{"material": "amorphous SiO₂/largely crystalline HfO₂ with an oxide layer of 75% Ta and 25% B", "family": "dipole layers between amorphous silica and largely crystalline hafnia", "design": {"dopant": "Ta", "codopant": "B", "share": 25}, "added_cations_1e14_per_cm2": {"B": 1.81, "Ta": 5.44}, "method": "Learned potentials made this structure. NEP89 quenched the two films, and PET-MAD relaxed them, and then, with every mass set to 25 u, melted the middle of the stack at 5000 K, held it at 3200 K for 4.5 ps, cooled it to 1400 K in 9 ps and then to 100 K, and relaxed it. r²SCAN at 500 eV (PAW, Γ point, dipole correction) then relaxed it for up to 12 steps, towards 0.12 eV/Å. Atoms tagged 0 stayed where the potentials put them, and those tagged 2 moved as one body. The undoped stacks' and crystalline oxides' values were calculated beforehand in the DFT code, with the same PAW files. A threshold shift is the vacuum step of a blank, which is the same stack with a layer of HfO₂, less this stack's.", "check_against_measurements": "This method missed its check: for six elements, differences between mean shifts were 0.32 V off, where 0.25 was allowed and predicting no change gives 0.44. That supports a large change's direction, and not its size. The other quantities are unchecked.", "limits": "There is no silicon channel, gate metal or fixed charge, and the layer was put at the interface by hand. The potentials have no explicit long-range electrostatics. PET-MAD's energies favour large dipoles more than r²SCAN's do, so it probably exaggerates differences between layers. The slab's free faces can set its gap. The melt's height is fixed by an assumed volume for each oxide, which the added thickness mostly repeats.", "note": "This is one small glass. Its step scatters from glass to glass by 0.6 to 1.2 V, depending on the layer, so only the mean of many is a prediction. A state's shares are as the DFT code divides it among the atoms, and another division would give other shares.", "zero_of_the_shifts": "The blank only adds HfO₂ to HfO₂, which should shift nothing, yet its vacuum step lies 0.26 ± 0.05 V from that of the stack with no layer, for an unknown cause. So the zero of these shifts is unsure by about that much, and those from the blank were mostly more negative than the measured ones. This layer's mean shift is negative from the blank and positive from the stack with no layer, so the calculation doesn't show which way it moves a threshold.", "threshold_shift_of_all_cells_V": {"mean": -0.189, "standard_error": 0.071, "cells": 127, "mean_from_the_stack_with_no_layer": 0.075}, "r2SCAN": {"vacuum_step_hafnia_less_silica_eV": -0.026, "slab_gap_eV": 3.467, "highest_filled_state_shares": {"O": 0.95, "Si": 0.0, "Hf": 0.05, "Ta": 0.0, "B": 0.0}, "lowest_empty_state_shares": {"O": 0.38, "Si": 0.01, "Hf": 0.04, "Ta": 0.57, "B": 0.0}, "threshold_shift_V": -0.708, "largest_force_left_eV_per_angstrom": 0.612, "dopants": {"B": {"effective_coordination_number": 2.98, "oxygen_bond_angstrom": 1.37, "share_of_its_oxygens_on_Si": 0.5, "share_of_its_oxygens_on_Hf": 0.33}, "Ta": {"effective_coordination_number": 4.92, "oxygen_bond_angstrom": 1.924, "share_of_its_oxygens_on_Si": 0.25, "share_of_its_oxygens_on_Hf": 0.64}}, "Si_O_Si_bridges": 42, "oxygens_on_one_Si": 12, "O_O_bonds": 0}, "structure_from_the_learned_potentials": {"cell_angstrom": [10.5, 10.5, 30.0], "elements": "O O Si O O O O O O O Si O O O Si Si O O Si Si O O Si Si O O Si O Si Si O Si Si Si Si Si O Si Si O Si O Si O O O O O Si O O O O O O Si O O O O O O O Si O O Si O O O O O O Hf Hf Hf O O O Hf O O O O O Hf O O O Hf Hf Hf O O O Hf O O O O O Hf O O O O O O O Hf O O O O Hf O Hf O O Hf Hf O O O Hf O O O O O Hf O Hf Hf Hf Hf O Hf O O O Hf O Hf Ta O O O B O O Ta O Ta Ta O O Ta O Ta O B O O O O O O O O", "tags": "10100010110100101111011010000011100011111111101011110000100000100001011122112221211122111112122221211212212122121111121221112222222111121112222111111111111111111111111111", "positions_angstrom": [[8.534, 8.435, 10.325], [10.096, 2.97, 6.347], [0.921, 9.888, 11.489], [10.276, 7.886, 8.471], [8.275, 9.634, 7.827], [0.673, 5.413, 7.589], [8.421, 4.652, 10.66], [6.567, 9.819, 5.682], [1.062, 6.25, 9.995], [0.91, 0.907, 12.078], [7.968, 6.648, 6.696], [2.571, 9.29, 19.241], [10.433, 0.871, 7.892], [6.603, 4.826, 8.688], [7.229, 6.669, 12.763], [10.237, 1.318, 6.337], [4.45, 3.409, 13.385], [9.159, 1.498, 12.651], [7.771, 1.344, 11.79], [2.072, 5.434, 10.937], [8.426, 7.992, 5.84], [3.438, 1.978, 11.494], [5.979, 3.376, 12.894], [3.906, 7.888, 8.246], [3.181, 6.489, 11.43], [9.047, 0.356, 5.713], [1.273, 0.52, 8.723], [5.052, 3.951, 6.867], [8.095, 9.594, 6.214], [8.754, 8.41, 8.779], [6.032, 4.108, 11.433], [3.493, 8.082, 11.32], [3.15, 2.615, 10.023], [2.573, 0.771, 6.183], [4.541, 2.48, 7.318], [5.128, 10.182, 6.347], [2.22, 9.002, 11.753], [1.163, 2.946, 15.148], [8.55, 9.043, 11.791], [7.878, 8.133, 12.906], [6.871, 5.051, 10.363], [4.51, 8.322, 12.553], [3.409, 2.196, 13.113], [2.786, 4.184, 10.221], [1.102, 4.986, 12.149], [2.347, 10.496, 7.619], [6.473, 1.864, 12.558], [4.578, 6.407, 8.097], [9.13, 3.285, 10.204], [10.378, 2.853, 11.169], [6.749, 6.467, 11.19], [8.039, 2.082, 10.357], [7.896, 7.128, 8.265], [5.435, 1.147, 7.029], [3.135, 2.264, 6.521], [9.962, 4.317, 7.31], [7.561, 10.29, 11.617], [4.354, 2.448, 8.924], [2.32, 7.533, 8.008], [6.473, 6.124, 6.339], [8.878, 5.3, 6.586], [1.109, 0.936, 5.502], [4.014, 8.416, 9.809], [0.96, 6.769, 8.483], [9.624, 3.639, 8.756], [4.681, 8.892, 7.233], [5.628, 5.337, 7.49], [1.875, 1.848, 9.404], [3.78, 10.468, 5.423], [10.111, 9.225, 12.156], [3.912, 0.878, 13.902], [0.811, 9.998, 9.874], [5.806, 5.677, 22.566], [7.06, 2.175, 24.147], [8.639, 4.142, 19.073], [5.946, 2.179, 20.505], [8.529, 5.679, 22.753], [5.806, 2.176, 22.565], [5.768, 0.426, 24.522], [3.687, 7.519, 19.289], [5.767, 7.432, 24.522], [7.152, 3.853, 20.402], [10.025, 9.534, 16.511], [9.901, 7.42, 20.908], [0.514, 3.928, 24.514], [9.645, 7.427, 23.04], [5.107, 8.934, 18.958], [0.172, 8.36, 18.813], [4.612, 0.498, 20.829], [3.255, 0.754, 19.261], [9.902, 0.977, 17.187], [7.063, 9.174, 24.147], [7.511, 5.894, 18.904], [3.281, 2.178, 22.762], [5.809, 9.172, 22.564], [9.643, 3.927, 23.039], [0.514, 0.427, 24.515], [9.904, 3.846, 20.82], [8.53, 9.176, 22.754], [4.628, 3.996, 20.959], [8.026, 9.167, 19.069], [4.393, 7.43, 23.052], [9.98, 5.653, 18.915], [8.21, 7.425, 24.57], [2.955, 3.927, 24.574], [4.757, 7.309, 20.995], [5.767, 3.93, 24.522], [2.168, 5.352, 18.515], [8.208, 3.927, 24.566], [1.806, 9.176, 24.147], [0.798, 0.317, 18.493], [0.513, 7.427, 24.515], [5.549, 9.056, 15.36], [10.254, 3.527, 14.445], [6.106, 5.754, 20.457], [9.653, 2.383, 18.636], [0.487, 2.029, 20.347], [0.557, 5.671, 22.558], [7.148, 0.719, 20.295], [1.807, 5.675, 24.146], [7.062, 5.677, 24.147], [2.045, 7.338, 20.587], [1.968, 0.63, 20.808], [2.067, 4.173, 20.813], [9.644, 0.428, 23.041], [3.278, 9.18, 22.761], [2.954, 0.428, 24.577], [3.279, 5.679, 22.76], [0.553, 2.175, 22.56], [8.21, 0.426, 24.569], [4.395, 0.428, 23.053], [9.962, 0.361, 20.912], [1.553, 9.137, 17.412], [0.852, 9.304, 20.482], [6.406, 9.332, 20.372], [4.395, 3.93, 23.05], [2.135, 2.482, 18.998], [1.973, 6.039, 16.397], [4.63, 5.601, 19.018], [0.556, 9.172, 22.56], [8.527, 2.176, 22.753], [1.808, 2.177, 24.146], [2.953, 7.427, 24.575], [0.828, 5.769, 20.418], [10.277, 5.108, 13.463], [6.843, 3.674, 14.269], [6.035, 6.554, 13.837], [1.832, 4.055, 16.074], [10.342, 1.757, 12.006], [7.398, 3.547, 17.392], [2.926, 7.608, 17.361], [4.538, 7.72, 14.37], [8.325, 1.41, 15.898], [4.249, 10.457, 15.53], [3.326, 4.026, 19.429], [5.482, 1.484, 16.062], [0.678, 6.088, 14.611], [8.738, 7.467, 19.187], [3.502, 6.36, 15.084], [6.963, 2.606, 15.892], [7.292, 7.462, 20.701], [9.825, 8.147, 16.682], [3.11, 9.044, 14.899], [0.748, 1.627, 15.951], [3.191, 0.13, 17.089], [4.592, 2.429, 18.961], [0.572, 7.537, 16.464], [8.771, 7.498, 17.147], [8.507, 5.701, 13.157], [2.03, 2.634, 13.809]]}, "structure_after_r2SCAN": {"cell_angstrom": [10.5, 10.5, 30.0], "elements": "O O Si O O O O O O O Si O O O Si Si O O Si Si O O Si Si O O Si O Si Si O Si Si Si Si Si O Si Si O Si O Si O O O O O Si O O O O O O Si O O O O O O O Si O O Si O O O O O O Hf Hf Hf O O O Hf O O O O O Hf O O O Hf Hf Hf O O O Hf O O O O O Hf O O O O O O O Hf O O O O Hf O Hf O O Hf Hf O O O Hf O O O O O Hf O Hf Hf Hf Hf O Hf O O O Hf O Hf Ta O O O B O O Ta O Ta Ta O O Ta O Ta O B O O O O O O O O", "tags": "10100010110100101111011010000011100011111111101011110000100000100001011122112221211122111112122221211212212122121111121221112222222111121112222111111111111111111111111111", "positions_angstrom": [[8.572, 8.412, 10.327], [10.096, 2.97, 6.347], [0.929, 9.928, 11.484], [10.276, 7.886, 8.471], [8.275, 9.634, 7.827], [0.673, 5.413, 7.589], [8.465, 4.775, 10.59], [6.567, 9.819, 5.682], [1.048, 6.261, 10.003], [0.929, 0.972, 11.999], [7.968, 6.648, 6.696], [3.23, 9.664, 18.675], [10.433, 0.871, 7.892], [6.603, 4.826, 8.688], [7.23, 6.733, 12.726], [10.237, 1.318, 6.337], [4.557, 3.516, 13.342], [9.182, 1.497, 12.605], [7.807, 1.378, 11.735], [2.096, 5.492, 10.951], [8.426, 7.992, 5.84], [3.471, 2.078, 11.447], [6.081, 3.436, 12.829], [3.906, 7.888, 8.246], [3.248, 6.551, 11.327], [9.047, 0.356, 5.713], [1.273, 0.52, 8.723], [5.052, 3.951, 6.867], [8.095, 9.594, 6.214], [8.754, 8.41, 8.779], [6.096, 4.133, 11.36], [3.511, 8.146, 11.277], [3.13, 2.669, 9.989], [2.573, 0.771, 6.183], [4.541, 2.48, 7.318], [5.128, 10.182, 6.347], [2.23, 9.034, 11.749], [1.227, 2.953, 15.11], [8.56, 9.083, 11.767], [7.852, 8.21, 12.883], [6.898, 5.125, 10.331], [4.557, 8.429, 12.476], [3.537, 2.283, 13.055], [2.75, 4.237, 10.173], [1.236, 5.134, 12.264], [2.347, 10.496, 7.619], [6.519, 1.901, 12.506], [4.578, 6.407, 8.097], [9.165, 3.378, 10.229], [10.385, 3.007, 11.258], [6.721, 6.531, 11.153], [8.093, 2.166, 10.339], [7.896, 7.128, 8.265], [5.435, 1.147, 7.029], [3.135, 2.264, 6.521], [9.962, 4.317, 7.31], [7.595, 10.333, 11.494], [4.354, 2.448, 8.924], [2.32, 7.533, 8.008], [6.473, 6.124, 6.339], [8.878, 5.3, 6.586], [1.109, 0.936, 5.502], [4.019, 8.494, 9.768], [0.96, 6.769, 8.483], [9.624, 3.639, 8.756], [4.681, 8.892, 7.233], [5.628, 5.337, 7.49], [1.858, 1.869, 9.389], [3.78, 10.468, 5.423], [10.116, 9.275, 12.151], [4.268, 0.959, 13.638], [0.827, 9.989, 9.863], [6.656, 6.136, 22.02], [7.91, 2.634, 23.601], [9.432, 4.528, 18.602], [6.784, 2.698, 19.955], [9.379, 6.138, 22.206], [6.656, 2.634, 22.019], [6.618, 0.885, 23.976], [4.397, 7.98, 18.757], [6.617, 7.89, 23.975], [7.987, 4.341, 19.98], [10.597, 9.894, 16.02], [10.657, 7.795, 20.332], [1.364, 4.386, 23.967], [10.495, 7.886, 22.494], [5.741, 9.642, 18.4], [0.936, 8.554, 18.214], [5.567, 0.926, 20.358], [4.141, 1.022, 18.834], [9.99, 0.93, 17.363], [7.913, 9.632, 23.601], [8.301, 6.282, 18.395], [4.131, 2.637, 22.215], [6.659, 9.631, 22.018], [10.493, 4.386, 22.493], [1.364, 0.885, 23.968], [10.749, 4.388, 20.283], [9.38, 9.635, 22.207], [5.458, 4.443, 20.407], [9.007, 9.745, 18.368], [5.243, 7.889, 22.505], [10.791, 6.043, 18.201], [9.06, 7.884, 24.024], [3.805, 4.386, 24.027], [5.58, 7.819, 20.398], [6.617, 4.388, 23.976], [2.81, 5.542, 18.08], [9.058, 4.386, 24.02], [2.655, 9.635, 23.601], [1.255, 0.493, 18.215], [1.363, 7.886, 23.968], [5.82, 9.122, 15.123], [10.326, 3.441, 14.273], [6.861, 6.23, 19.892], [10.34, 2.736, 18.36], [1.354, 2.446, 19.845], [1.406, 6.13, 22.011], [7.941, 1.281, 19.288], [2.657, 6.134, 23.6], [7.912, 6.136, 23.601], [2.858, 7.647, 20.019], [2.801, 0.96, 20.305], [2.862, 4.487, 20.356], [10.494, 0.887, 22.495], [4.128, 9.638, 22.215], [3.804, 0.887, 24.03], [4.129, 6.138, 22.214], [1.403, 2.634, 22.013], [9.06, 0.885, 24.022], [5.244, 0.887, 22.506], [10.732, 0.816, 20.426], [2.172, 9.543, 16.773], [1.527, 9.718, 19.879], [7.172, 9.915, 19.732], [5.245, 4.388, 22.504], [2.959, 2.751, 18.514], [2.086, 6.196, 16.216], [5.324, 6.032, 18.506], [1.405, 9.631, 22.013], [9.376, 2.635, 22.207], [2.657, 2.636, 23.599], [3.803, 7.886, 24.028], [1.585, 6.127, 19.866], [10.247, 5.1, 13.43], [7.088, 3.776, 14.073], [6.026, 6.61, 13.785], [1.886, 4.23, 15.826], [10.367, 1.829, 12.01], [7.991, 3.801, 17.142], [3.409, 7.796, 16.947], [4.56, 7.838, 14.279], [8.633, 1.464, 15.821], [4.787, 10.7, 15.258], [4.086, 4.356, 18.95], [5.914, 1.703, 15.849], [0.351, 6.04, 14.755], [9.525, 7.872, 18.55], [3.402, 6.465, 14.689], [7.432, 2.79, 15.723], [8.042, 8.056, 19.938], [10.44, 8.532, 16.035], [3.333, 9.335, 14.895], [0.82, 1.753, 16.026], [3.695, 0.605, 16.729], [5.394, 2.826, 18.466], [1.183, 7.995, 15.732], [9.414, 7.84, 16.557], [8.507, 5.763, 13.041], [2.172, 2.529, 13.835]]}, "run_times": ["melt and quench of 2 cells with the learned potential PET-MAD, 64 runs (170 atoms): 2,229 to 7,857 s each on 4 vCPUs (AMD EPYC, Intel Xeon).", "r²SCAN relaxation, 128 runs (170 atoms): 117 to 1,176 s each on 16 vCPUs (AMD EPYC, Intel Xeon).", "HSE06 single point, 4 runs (170 atoms): 427 to 1,407 s each on 16 vCPUs (AMD EPYC, Intel Xeon)."]}